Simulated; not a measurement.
{"formula": "Sc3Ni4Sn2Si2", "space_group": "Immm", "property": "relaxed structure and formation energy", "method": {"name": "r²SCAN", "program": "dft", "known_error": "On alloys and other crystals with few anions or none in our tests, it missed measured formation enthalpies by 0.05 eV per atom and volumes by 1.5% on average. Its competing phases and elements may have used any of our builds. Put on one zero, their energies agreed within 0.13 meV per atom in nine of ten, but about one magnetic run in fifty ended in another state."}, "notes": ["A learned potential took the relaxation's first steps, and DFT finished it. No distortion of lower symmetry was looked for, except any that an order of spins or orbitals brings, so the crystal may be unstable against one.", "The values with spin–orbit coupling rest on a further run, with no atom moved. All the others leave it out.", "The hull is built from a list of measured and predicted phases of these elements, in the same method. Most of those were relaxed by a learned potential and then loosely by DFT, which in a few left the potential's cell as it was.", "In our tests the cohesive energies of 22 transition metals missed by 0.4 eV per atom on average, and a compound carries its elements' errors in proportion.", "The states at the Fermi level are averaged over about 0.1 eV.", "A label such as Sc1 counts that element's sites, in the structure's order.", "Our list of phases has no other structure of this formula, so none was compared.", "r²SCAN puts grey tin, the reference for Sn, about 0.1 eV per atom too far below white tin, the metal (against the real difference in Mehl et al., arXiv:2010.07168). So a metal's formation energy can be about 0.1 eV too high for each Sn atom, as our fit to measured intermetallics also finds, with a wide scatter. That changes its energy above the hull only where elemental Sn is a competing phase."], "values": {"formation_energy_eV_per_atom": -0.685, "energy_above_hull_meV_per_atom": 38, "cohesive_energy_eV_per_atom": 4.92, "band_gap_eV": 0.0, "states_at_fermi_level_per_eV_per_atom": 0.43, "unenhanced_sommerfeld_coefficient_mJ_per_K2_per_mol_of_atoms": 1.02, "density_g_per_cm3": 6.3, "volume_Å3_per_atom": 15.9, "magnetic_order": "none", "formation_energy_with_spin_orbit_eV_per_atom": -0.686, "band_gap_with_spin_orbit_eV": 0.0, "states_at_fermi_level_with_spin_orbit_per_eV_per_atom": 0.44, "dimensions_of_bonding": 3, "is_polar": false, "nearest_neighbours_Å": {"Ni–Si": 2.38, "Ni–Sn": 2.6, "Sc–Ni": 2.67, "Sc–Sn": 2.78}, "neighbours": {"Sc1": "4 Sn at 2.78 Å and 2 Si at 2.91 Å", "Sc2": "6 Ni (2 at 2.67 and 4 at 2.92 Å), 2 Si at 2.76 Å, 4 Sn at 3.00 Å and 1 Sc at 3.60 Å [2 more Si at 3.53 Å]", "Ni": "3 Si (1 at 2.38 and 2 at 2.39 Å), 1 Sn at 2.60 Å, 3 Ni (1 at 2.61 and 2 at 2.64 Å) and 3 Sc (1 at 2.67 and 2 at 2.92 Å)", "Sn": "2 Ni at 2.60 Å, 1 Sn at 2.77 Å and 6 Sc (2 at 2.78 and 4 at 3.00 Å)", "Si": "6 Ni (2 at 2.38 and 4 at 2.39 Å) and 3 Sc (2 at 2.76 and 1 at 2.91 Å)"}, "shortest_distances_of_other_pairs_Å": {"Si–Si": 3.92, "Sn–Si": 3.99}, "lowest_mixture_of_other_formulas": [{"formula": "Sc6Ni18Si11", "space_group": "Immm", "share_of_atoms": 0.374, "formation_energy_eV_per_atom": -0.768, "structure_is_from": "the Materials Project"}, {"formula": "ScNiSn", "space_group": "Pnma", "share_of_atoms": 0.321, "formation_energy_eV_per_atom": -0.647, "structure_is_from": "the Materials Project"}, {"formula": "ScNiSi", "space_group": "Pnma", "share_of_atoms": 0.193, "formation_energy_eV_per_atom": -0.909, "structure_is_from": "the Materials Project"}, {"formula": "ScSn2", "space_group": "I4_1/amd", "share_of_atoms": 0.112, "formation_energy_eV_per_atom": -0.473, "structure_is_from": "the Materials Project"}], "energy_above_that_mixture_meV_per_atom": 38}, "structure": {"cell": {"a": 3.924, "b": 6.699, "c": 13.305}, "sites": [["Sc", "2a", 0, 0, 0], ["Sc", "4j", 0.5, 0, 0.3648], ["Ni", "8l", 0, 0.305, 0.3106], ["Sn", "4h", 0, 0.2064, 0.5], ["Si", "4i", 0, 0, 0.2187]], "relaxed_in": "r²SCAN", "before_relaxation": {"source": "a calculated one from the Open Quantum Materials Database", "space_group": "Immm", "cell": {"a": 3.941, "b": 6.737, "c": 13.331}, "sites": [["Sc", "2a", 0, 0, 0], ["Sc", "4j", 0.5, 0, 0.3658], ["Ni", "8l", 0, 0.3052, 0.3115], ["Sn", "4h", 0, 0.207, 0.5], ["Si", "4i", 0, 0, 0.2186]]}}, "notes_on_the_results": {"notes": ["The formation energy is relative to hcp Sc (ferromagnetic in r²SCAN, unlike the real metal; the moments lower that metal by about 40 meV per Sc atom), ferromagnetic fcc Ni, grey Sn and diamond Si.", "No lower state came from starting with parallel or opposed spins."]}, "run_times": {"relaxation_and_ground_state": ["The learned potential PET-OMat, first guess at the structure, which DFT may not use (11 atoms): 9 s on 4 vCPUs (AMD EPYC).", "r²SCAN single point, 8 runs (11 atoms): from 13 s (192 k-points, light settings) to 28 s (192 k-points, spin-polarised, light settings) on 4 vCPUs (AMD EPYC), summing to 2.9 min.", "r²SCAN single point, 3 runs (spin-polarised, light settings): from 10 s (11 atoms, 192 k-points) to 22 s (22 atoms, 96 k-points) on 16 vCPUs (AMD EPYC), summing to 48 s.", "r²SCAN relaxation (11 atoms, 240 k-points, 5 steps): 15 s on 16 vCPUs (AMD EPYC).", "r²SCAN single point with band energies (11 atoms, 240 k-points, bands at 210 k-points): 14 s on 16 vCPUs (AMD EPYC).", "r²SCAN single point with density of states (11 atoms, 135 k-points, 1,080-point k-mesh for the density of states): 13 s on 16 vCPUs (AMD EPYC).", "r²SCAN+SOC single point with density of states (11 atoms, 135 k-points, 1,080-point k-mesh for the density of states): 34 s on 16 vCPUs (AMD EPYC).", "Together these used 45 vCPU-minutes."]}}